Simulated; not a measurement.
{"formula": "SrPt4As6", "space_group": "C2/c", "property": "elastic stiffness", "method": {"name": "r²SCAN, from the stresses under strains of about 1% with the atoms relaxed, at 0 K", "program": "dft", "known_error": "In our tests of r²SCAN on semiconductors and insulators without moments, the bulk modulus was typically 6% from the measured one (167 crystals), and the shear modulus 4%, mostly too high (57)."}, "notes": ["The constants are the independent ones, in Voigt's notation, with x along a and y in the plane of a and b.", "The first three moduli are a polycrystal's, as Hill's means of Reuss's and Voigt's bounds, and they give the sound speeds and the Debye temperature. The hydrostatic bulk modulus is a single crystal's, in the limit of zero pressure. The minimum conductivity is Cahill's estimate of what vibrations alone would carry in the same solid fully disordered, at high temperature, and isn't the crystal's.", "An elastically stable crystal can still have unstable vibrations.", "The values leave out spin–orbit coupling."], "caution": "The crystal's structure or ground state is in some doubt; see the notes after the results.", "values": {"bulk_modulus_GPa": 127, "shear_modulus_GPa": 60.8, "young_modulus_GPa": 157, "poisson_ratio": 0.29, "elastically_stable": true, "elastic_constants_GPa": {"C11": 199, "C12": 109, "C13": 60.9, "C22": 219, "C23": 70.9, "C33": 247, "C44": 42.7, "C55": 46.6, "C66": 90.7, "C15": 2.4, "C25": -1.7, "C35": -7.1, "C46": -2.2}, "density_g_per_cm3": 10.0, "hydrostatic_bulk_modulus_GPa": 127, "bulk_modulus_bounds_GPa": [127, 128], "shear_modulus_bounds_GPa": [57.4, 64.3], "universal_anisotropy_index": 0.61, "bulk_over_shear_modulus": 2.09, "young_moduli_along_x_y_z_GPa": [142, 153, 218], "linear_compressibilities_along_x_y_z_per_TPa": [2.98, 2.21, 2.69], "longitudinal_sound_speed_km_per_s": 4.55, "transverse_sound_speed_km_per_s": 2.46, "mean_sound_speed_km_per_s": 2.75, "debye_temperature_K": 302, "minimum_lattice_thermal_conductivity_W_per_m_K": 0.72}, "structure": {"cell": {"a": 8.641, "b": 8.371, "c": 12.042, "beta": 90.9}, "sites": [["Sr", "4e", 0, 0.0941, 0.25], ["Pt", "4a", 0, 0, 0], ["Pt", "4b", 0, 0.5, 0], ["Pt", "8f", 0.2158, 0.2099, 0.7503], ["As", "8f", 0.1157, 0.4809, 0.6918], ["As", "8f", 0.1313, 0.2462, 0.9454], ["As", "8f", 0.2484, 0.3709, 0.4436]], "relaxed_in": "r²SCAN", "starting_structure": "a calculated one from the Materials Project"}, "ground_state": {"method": "r²SCAN", "program": "dft", "energy_above_hull_meV_per_atom": 0, "magnetic_order": "none"}, "notes_on_the_results": {"notes": ["The remaining notes are on the crystal's structure and ground state.", "The ground state's band edges weren't searched for again with spin–orbit coupling, so its gap with that may be too wide.", "In r²SCAN, a gap as narrow as this crystal's is often half the real one, or less."]}, "run_times": {"this_property": ["r²SCAN relaxation in a fixed cell for the elastic constants, 8 runs (22 atoms, 405 k-points): from 3.1 min to 11 min (both of those: 5 steps) on 16 vCPUs (AMD EPYC), summing to 53 min."]}}